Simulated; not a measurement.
{"formula": "KYbSiS4", "space_group": "P2_1", "property": "relaxed structure and ground state", "method": {"name": "r²SCAN", "program": "VASP 6.6.1", "in_general": "The crystal is relaxed with density functional theory in VASP, a plane-wave PAW code, using r²SCAN, a meta-GGA functional, with spin. DFT starts from a learned potential's guess (PET-MAD or PET-OMat) where that lies near the starting structure, and from the starting structure too where the guess goes far. A few collinear magnetic orders are tried wherever a moment survives, and the relaxation keeps the starting symmetry unless such an order lowers it. All this is at 0 K, for perfectly ordered crystals, without zero-point energy, spin–orbit coupling, a Hubbard U or long-range dispersion forces. VASP gives the energies, forces and stresses, and our own optimiser moves the atoms and the cell, with the stress corrected for the finite cutoff.", "caveats": ["r²SCAN binds trivalent Yb too weakly, by about 0.6 eV for each Yb atom beyond its usual error, and divalent YbCl₂ by 0.4, in our tests against measurement. It also puts Yb's filled 4f levels too high, which narrows the gap of a compound of divalent Yb or closes it."]}, "notes": ["r²SCAN binds trivalent Yb too weakly, by about 0.6 eV for each Yb atom beyond its usual error, and divalent YbCl₂ by 0.4, in our tests against measurement. It also puts Yb's filled 4f levels too high, which narrows the gap of a compound of divalent Yb or closes it."], "caution": "Some of these results are doubtful; see the notes after them.", "values": {"volume_Å3_per_atom": 24.78, "density_g_per_cm3": 3.53, "formation_energy_eV_per_atom": -1.508, "cohesive_energy_eV_per_atom": 4.27, "band_gap_eV": 0.25, "least_direct_gap_eV": 0.39, "magnetic_order": "antiferromagnetic", "net_spin_moment_μB_per_formula_unit": 0.0, "largest_atomic_spin_moment_μB": 0.71}, "structure": {"cell": {"a": 6.409, "b": 6.625, "c": 8.553, "beta": 107.21}, "sites": [["K", "2a", 0.2341, 0, 0.436], ["Yb", "2a", 0.2659, 0.9706, 0.9478], ["Si", "2a", 0.2787, 0.5186, 0.1728], ["S", "2a", 0.0737, 0.5766, 0.9329], ["S", "2a", 0.081, 0.5197, 0.3297], ["S", "2a", 0.4793, 0.2475, 0.7808], ["S", "2a", 0.4703, 0.2524, 0.1964]], "relaxed_in": "r²SCAN", "starting_structure": "a measured one from the Crystallography Open Database", "before_relaxation": {"space_group": "P2_1", "cell": {"a": 6.316, "b": 6.557, "c": 8.571, "beta": 108.09}, "sites": [["K", "2a", 0.2301, 0, 0.4358], ["Yb", "2a", 0.2693, 0.9786, 0.9505], ["Si", "2a", 0.2821, 0.5157, 0.174], ["S", "2a", 0.0746, 0.5715, 0.931], ["S", "2a", 0.0833, 0.5148, 0.3298], ["S", "2a", 0.4751, 0.2507, 0.7815], ["S", "2a", 0.4825, 0.2515, 0.2002]]}}, "measured": ["Measured at 298 K: a = 6.316 Å, b = 6.557 Å, c = 8.571 Å and β = 108.09° (Zeitschrift für Kristallographie - New Crystal Structures 220, 293, 2005; COD 8102900). The relaxed volume is 2.8% larger. In the measured cell, the relaxed fractional coordinates put every atom within 0.08 Å of its measured place."], "notes_on_the_results": {"notes": ["Relaxed KYbSiS₄: space group P2_1, 14 atoms in the primitive cell, 24.78 Å³ per atom, 3.53 g/cm³", "Neighbours: K has 8 S at 3.23 to 3.62 Å [1 more S at 4.25 Å]. Yb has 7 S at 2.75 to 2.90 Å. Si has 4 S (1 at 2.10 and 3 at 2.12 Å) [SiS₄ tetrahedron, angles 102 to 115°]. S1 has 1 Si at 2.12 Å, 2 Yb at 2.75 and 2.87 Å and 1 K at 3.23 Å. S2 has 1 Si at 2.10 Å, 1 Yb at 2.75 Å and 3 K (1 at 3.24, 1 at 3.37 and 1 at 3.62 Å). S3 and S4 have 1 Si at 2.12 Å, 2 Yb at 2.78 to 2.90 Å and 2 K at 3.33 to 3.56 Å. The shortest Yb–Si distance is 3.35 Å and K–Si 3.84 Å.", "DFT ends in this structure from the starting structure.", "Formation energy: −1.508 eV per atom, from bcc K (space group Im-3m), fcc Yb (space group Fm-3m), Si (space group Fd-3m) and orthorhombic S₈ (space group Fddd).", "Magnetism: antiferromagnetic, with no net moment. Spins are opposed in all of the Yb–Yb pairs at 4.38 Å and in all at 5.02 Å. The spins form alternating (010) layers, 3.3 Å apart. The moments within atomic spheres, whose radii are about 0.4 of each atom's shortest bond and so grow with it, are Yb ±0.71 μB.", "No state is clearly lower than this one, of those found from 11 collinear starts. On the structure relaxed from parallel spins, rougher runs with fewer k-points give the states these energies in meV per Yb, by the share of Yb–Yb pairs that are opposed: half at 4.36 Å, half at 5.00 Å, none at 6.38 Å and half at 8.02 Å, −3.2; all at 4.36 Å, all at 5.00 Å, none at 6.38 Å and none at 8.02 Å, −3.2; half at 4.36 Å, half at 5.00 Å, all at 6.38 Å and half at 8.02 Å, −2.9; none at 4.36 Å, all at 5.00 Å, all at 6.38 Å and all at 8.02 Å, −2.8; this order (all at 4.36 Å, all at 5.00 Å, none at 6.38 Å and all at 8.02 Å), −2.7; parallel, 0. With each relaxed and with the full k-points, this state lies 4.2 meV per Yb below parallel spins. The order that is lowest in the list has no final run to set against this one, so the pattern of the opposed spins is in doubt. The list leaves out further states, from −2.4 up.", "Band gap (r²SCAN): 0.25 eV, indirect, from Γ to the zone-boundary point k = (0, 0.5, 0.5). The least direct gap is 0.39 eV, at Γ. Here k is in the reciprocal axes of the conventional cell."], "on_the_method": {"caveats": ["The order that is lowest in the list has no final run to set against this one, so the pattern of the opposed spins is in doubt."]}}, "run_times": {"this_calculation": ["VASP, r²SCAN single point, 7 runs (14 atoms, light settings): from 5.8 min (24 k-points) to 74 min (18 k-points, spin-polarised) on 4 vCPUs (AMD EPYC), summing to 3.1 h.", "VASP, r²SCAN single point, 14 runs (spin-polarised): from 12 min (28 atoms, 18 k-points, light settings) to 5.1 h (28 atoms, 36 k-points) on 16 vCPUs, summing to 20 h.", "The learned potential PET-OMat, finite-difference Hessian to precondition DFT's relaxation, 5 runs: from 9 s (28 atoms) to 12 s (14 atoms) on 4 vCPUs, summing to 54 s.", "VASP, r²SCAN relaxation, unfinished (14 atoms, 60 k-points, spin-polarised): 6.0 h on 16 vCPUs (AMD EPYC).", "VASP, r²SCAN relaxation, 3 runs (14 atoms, spin-polarised): from 53 min (30 k-points, 6 steps) to 90 min (30 k-points, 5 steps) on 16 vCPUs (AMD EPYC), summing to 3.5 h.", "VASP, r²SCAN relaxation (28 atoms, 18 k-points, spin-polarised, 17 steps): 4.9 h on 32 vCPUs (Intel Xeon).", "VASP, r²SCAN single point with band energies (14 atoms, 72 k-points, bands at 224 k-points, spin-polarised): 56 min on 32 vCPUs (AMD EPYC).", "Together these used 676 vCPU-hours."]}}